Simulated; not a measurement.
{"formula": "Ba3V2O7", "space_group": "I4/mmm", "property": "barrier to an ion's migration", "of": {"ion": "Ba", "charge": 2, "mechanism": "vacancy", "path": "the easiest that leads in all three directions"}, "method": {"name": "r²SCAN+U (U = 1 eV on V) in a supercell, on paths from nudged elastic bands in the learned potential PET-OMat", "program": "The DFT code, with UPET 0.3.1 and ASE 3.30 for the paths", "known_error": ""}, "notes": ["The barrier is the least energy, above the lowest form of one isolated vacancy, at which the hops that were found join into one network in three directions. The energy to make the vacancy, its binding to other defects, and zero-point motion are left out.", "The supercell has 48 atoms and repeats every 8.1 Å, with the crystal's lattice held. The vacancy is made by removing Ba²⁺, against a uniform background charge, so no polaron goes with it.", "The potential's own figures come from structures that the learned potential PET-OMat relaxed and DFT didn't. The potential was trained on PBE, and has no notion of charge.", "An element's sites are numbered in the order in which the structure lists them.", "The search follows a limited number of forms and hops, and can miss a lower path.", "Fixed settings of the search for hops, unless a run says otherwise: BFGS relaxes the defect's forms to 0.015 eV/Å or for 150 steps, whichever comes first. Each hop is first relaxed halfway along, in up to 5 of the roomiest ways past the atoms in between. Only hops that may bear on a barrier, and a few more, get a band, by one of those ways. Another way gets one only if its middle lies below that band's top, so a lower way can be missed. A band starts with 5 to 9 images between its ends, and has springs of 1 eV/Å² and the improved tangent. FIRE moves it to 0.3 eV/Å or for 25 steps, and then, with its top image climbing and looser limits for the others, to 0.04 eV/Å or for 80 steps. A band that passes a resting place is split there. A top image that hasn't settled is then moved on its own, by BFGS. A hop is given up if its ends relax to other places, if over 0.12 eV/Å is left on its top image, or if an atom jumps over 2.2 Å between images. In a larger cell BFGS relaxes each form and saddle to 0.01 eV/Å or for 110 steps, with a saddle kept from moving along its unstable mode, or along its band if none is found. It counts as lost there if its fastest atom's distance to one of its 4 nearest neighbours changes by over 0.3 Å. Any band still running 120 minutes into the search is stopped, and so is any relaxation at 180 minutes.", "Fixed settings of the denser bands in PET-OMat: up to 12 hops that still have no saddle, and may decide the easiest path or the barrier that was asked for, get such bands from two starts, and keep the lower. Those have 7 to 35 images between their ends, whatever number the run has set, and springs of 5 eV/Å². FIRE moves them whole for up to 250 steps, and only then do their top images climb, by BFGS. They are given up 220 minutes into the search, and in this potential the search's other two limits on time are 180 minutes longer than usual.", "Fixed settings of DFT's correction of a hop: it takes up to 10 quasi-Newton steps, which start from the potential's force constants and move no atom over 0.2 Å. They end once the next is predicted to change the energy by under 0.02 eV, or 0.06 after the last that is allowed, and that change is added. A saddle whose first forces reach 0.15 eV/Å (rms) is also tested by a step off it, if any step is left.", "The remaining notes are on the crystal's structure and ground state.", "r²SCAN+U can choose the wrong magnetic order, or give one to a crystal that really has none.", "A U can give moments to a compound with one d electron that really has none, as it does the metal SrVO₃, and VO₂, whose ions really pair."], "caution": "Some of these results are doubtful; see the notes after them.", "values": {"barrier_in_all_three_directions_eV": 4.15, "hops_calculated_in_DFT": [{"between": "Ba2 and Ba1", "length_Å": 3.72, "direction": "along c", "saddle_above_the_lowest_form_eV": 4.15}], "neighbours_of_the_moving_ion": {"at_the_limiting_saddle": "4 O at 2.37 to 2.45 Å and 4 V at 2.92 to 3.17 Å", "nearest_other_atom_there": "O at 3.08 Å", "nearest_O_there_had_they_not_moved": "1.75 to 2.28 Å", "nearest_O_when_it_is_on_its_lattice_site": "12 at 2.80 to 2.85 Å"}, "by_the_learned_potential_alone": {"barrier_in_all_three_directions_without_size_correction_eV": 4.91, "energies_along_the_limiting_hop_without_size_correction_eV": [0.03, 0.32, 1.81, 3.83, 4.91, 4.18, 2.53, 1.39, 1.11], "limiting_hop_bows_by_Å": 0.2}}, "structure": {"cell": {"a": 4.03, "c": 20.74}, "sites": [["Ba", "2a", 0, 0, 0], ["Ba", "4e", 0, 0, 0.1796], ["V", "4e", 0, 0, 0.4054], ["O", "2b", 0, 0, 0.5], ["O", "4e", 0, 0, 0.3169], ["O", "8g", 0, 0.5, 0.0938]], "relaxed_in": "r²SCAN+U (U = 1 eV on V)", "starting_structure": "a calculated one from the Open Quantum Materials Database"}, "ground_state": {"method": "r²SCAN+U", "program": "dft", "energy_above_hull_meV_per_atom": 52, "magnetic_order": "antiferromagnetic"}, "notes_on_the_results": {"notes": ["Those differ slightly, which adds to the error of any difference between the runs, and can by itself fail a check.", "In PET-OMat the perfect supercell is slightly unstable: relaxed from small random shifts, its atoms end up to 0.10 Å from their sites, and its energy falls by 1.5 meV per atom, or 0.07 eV in all. The hops are those of the distorted supercell, with one of each kind standing for the rest.", "As the potential relaxes it in this supercell, without DFT, the vacancy is lowest at Ba2. It is 1.10 eV higher at Ba1.", "The path also needs 1 other kind of hop, with a lower saddle, which this calculation left to the potential.", "The barrier isn't corrected for the strain between the defect and its periodic copies, which is often worth 0.1 eV. The potential's correction, from a cell of 288 atoms (15.7 Å), wasn't applied, since not every form and saddle could be followed into that cell. By a sum over point charges, the charge's interaction with its copies makes the barrier too high by about 0.8 eV divided by the static permittivity, which wasn't calculated.", "The supercell's net moment is 0.0 μB with the vacancy at rest, and 0.0 at the saddle. Each was started from one pattern of spins, and other states of the spins or orbitals, which weren't searched, could shift the barrier.", "On the potential's vacancy and saddle, r²SCAN+U found forces of 0.55 eV/Å (rms). Relaxing them in r²SCAN+U moved atoms by up to 0.16 Å. That took 10 steps for the vacancy and 2 steps for the saddle.", "Of 5 candidate hops, the potential has a finished band for 4. The search dropped 1 of the 5 beforehand, for lying over about 5 eV halfway or for sliding to another resting place. With no correction for the cell's size, it has the limiting hop's top at 4.91 eV. The lowest hops that this calculation left to the potential are one from Ba2 to Ba2, of 4.08 Å, with its top at 2.30 eV; one from Ba2 to Ba2, of 4.03 Å along a, at 2.43 eV; one from Ba2 to Ba1, of 5.49 Å in the ac plane, at 6.57 eV by a path that bows 2.6 Å.", "The easiest path, which crosses the crystal in the ab plane, takes 2.41 eV with a size correction, by a calculation that rests partly on structures which only the potential relaxed.", "The saddle that limits the potential's easiest path in the larger cell lies there at 2.54 eV, against 2.30 eV in the supercell, so the cell's size may matter more than usual. The potential's own barrier is rough, as any over 3 eV is, since a potential learns few cells that are so squeezed. To the potential this lattice is squeezed, with a mean pressure of 4.8 GPa, which can shift its own values. PET-OMat learned the oxides and fluorides of V with a Hubbard U. PET-OMat takes no spins as input, and learned mostly from parallel ones.", "In the supercell the potential has 2.30 eV for the saddle that limits its own easiest path, and on the same structures, with no atom moved, a second potential, MACE-MPA-0, has 2.08 eV.", "The remaining notes are on the crystal's structure and ground state.", "The lowest calculated mixture of competing phases rests on the fitted energy of V, with which that metal's compounds are usually off by 0.1 eV for each of its atoms, and seldom by over 0.3. Alloys and other metal-rich compounds of V are left out in r²SCAN+U, and one of them might lower the mixture."]}, "run_times": {"this_property": ["The learned potential PET-OMat, relaxations and nudged elastic bands for a vacancy's hops, then single points of the smaller cell in MACE-MPA-0 (47 atoms, at least 4 paths, minima and saddles relaxed again with 287 atoms): 16 min on 16 vCPUs (AMD EPYC).", "The learned potential PET-OMat, finite-difference Hessian to precondition DFT's steps, 2 runs (47 atoms): 23 to 31 s each on 4 vCPUs (AMD EPYC).", "r²SCAN+U single point, 3 runs (47 atoms, 9 k-points, spin-polarised, charged cell): 56 to 81 s each on 16 vCPUs (AMD EPYC), summing to 3.6 min.", "r²SCAN+U single point, 12 runs (47 atoms, 9 k-points, spin-polarised, charged cell): 77 s to 4.8 min each on 16 vCPUs, summing to 29 min.", "Together these used 13 vCPU-hours."]}}